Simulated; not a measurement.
{"fragment": "Rh(C2H4)2", "formula": "RhC4H8", "covered_by": "Al*, 12 in the cell, or 11.9 a nm²", "face": "RhAl(110)", "about": "Part of a network of reactions for the thermal atomic layer deposition of RhAl on itself. The slab was cut from the crystal at rev-vdW-DF2's lattice (a = 2.990 Å), and is 6.4 Å thick, with its lowest 50% of atoms held and Al and Rh outermost. In rev-vdW-DF2 it had the lowest surface energy of 8 endings of 5 low-index faces that aren't polar, each in its smallest cell, at chemical potentials midway between those of the film's equilibria with its two neighbouring solids. In rev-vdW-DF2's tests of this slab with Cl, CO and an adatom, a finer k-mesh than the energies' moved an energy of adsorption by up to 0.04 eV (2.3%), a wider cell (where the site was the same) by 0.009 eV (0.5%), and more held layers by 0.06 eV (3.7%), where the percentages are of those energies' mean size.", "method": "Plane-wave PAW DFT in our DFT code. rev-vdW-DF2 made the structures and vibrations, from starts that learned potentials proposed, and r²SCAN+rVV10, optB88-vdW and RPBE are single points on those structures. optB88-vdW is close kin to rev-vdW-DF2, so their agreement shows little. RPBE has no dispersion, so it binds large fragments too weakly, to the slab and to each other. A star marks what is adsorbed. Energies are electronic, with no zero-point energy unless they say so. PET-MAD ran with D3 dispersion. The slab is Al32Rh32, with its lowest 32 atoms held, in a cell of 1.01 nm² by 25 Å, with a dipole correction. Its k-mesh is 2×2 shifted for structures and 3×3 for energies, which are extrapolated from a Gaussian smearing of 0.2 eV. Each energy had a search for lower electronic states. rev-vdW-DF2's also tested for a magnet, and the other methods have spin only where it found one. In a bond or a structure the slab's atoms are marked (s) and the layer's (l), and z is from the slab's highest atom under the layer alone. Atoms count as bonded within 1.22 times the sum of their covalent radii plus 0.1 Å, and hollows of different stacking aren't told apart. Wavenumbers are with the slab held still, so by the reduced mass the stretch of a bond to one of its atoms is too low, by up to about half where that atom is much the lighter. The layer is held still too, so the stretch of a heavy atom's bond to one of its light atoms can be several times too low. The layer serves as the surface. Its atoms stay near their places in the lowest arrangement found in which all touch the slab, and none of the slab's moves by over about 1.8 Å. Each energy is taken against that layer alone. Whatever the equation names is added to the whole layer. Whether such a layer would form, or last at a process's temperature, isn't tested here.", "the_layer_alone_in_rev-vdW-DF2": {"copies_by_their_bonds": {"Al to 2 Al and 2 Rh": 8, "Al to 2 Al": 4}, "contacts_of_bonding_length_between_copies": {"Al–Al": 20}}, "known_errors": ["Against 9 binding energies of H, O and small molecules on Ru, Rh and Ir, derived from measurements, the mean absolute error was 0.33 eV (29% of the mean size) in rev-vdW-DF2, 0.49 (43%) in r²SCAN+rVV10, 0.33 (29%) in optB88-vdW and 0.29 (25%) in RPBE. In rev-vdW-DF2, all of them were too strong. RPBE's error is mostly that of NH₃ and two alkanes, which it binds too weakly or not at all. In rev-vdW-DF2, 7 differences between them of over 0.2 eV (0.61 on average) were 25% off, and 100% had the right sign. So rev-vdW-DF2 missed our pass mark (0.2 eV and 25%, with differences under 50% off and 85% right in sign). Trends between faces are barely tested. No measured case had a halogen, a precursor or a large ligand, or was on Mo or a compound.", "In all 26 whole reactions that were checked against tabulated enthalpies (of metal halides, carbonyls and RuO₄), all four methods put the way from the gaseous precursor to the film too far uphill, by a mean 1.6 to 1.9 eV a molecule (47% to 57% of the mean size). Their spread doesn't show this error, and how it's shared among the steps is unknown.", "That check is of clean faces. Among spectators only two values were checked, water's binding among O on Ru and CO's barrier to burning among O on Rh (with 0.44 of a layer, against the measured 0.5), and the mean absolute error was 0.18 eV (20% of the mean size) in rev-vdW-DF2, 0.33 (37%) in r²SCAN+rVV10, 0.18 (21%) in optB88-vdW and 0.27 (30%) in RPBE. These are too few for a pass.", "A lower arrangement may exist. A fragment that is no step's reactant has seldom had such a start.", "Of 161 random states and tops on covered faces, a search twice as long from another seed found one lower by over 0.1 eV for 29 (18%), by 1.12 eV at most, and only a higher one for 25. It found one for 1 of the 2 that had none.", "In 14 random cases with no spin in the narrower cells, VASP's r²SCAN+rVV10 gave the saddles' heights over their two ends within 0.008 eV of this program's on average (1.0% of their mean size), and 0.04 eV at worst."], "search": "The learned potential PET-MAD relaxed 112 starts, and then 96 changes to the lowest. Another learned potential relaxed the lowest again, with more starts. DFT relaxed 5 of the proposed structures.", "reaction": "Rh(solid) + 4 CH4(g) → Rh(C2H4)2* + 4 H2(g)", "its_energy_eV": {"covered": {"rev-vdW-DF2": 2.27, "r²SCAN+rVV10": 2.66, "optB88-vdW": 2.1, "RPBE": 3.19, "range": "1.09 eV, 43% of their mean size (0.56 eV without RPBE)", "signs": "agree"}, "clean": {"rev-vdW-DF2": 3.23, "r²SCAN+rVV10": 3.44, "optB88-vdW": 3.12, "RPBE": 4.32}}, "rise_from_the_clean_face_eV": {"rev-vdW-DF2": -0.95, "r²SCAN+rVV10": -0.78, "optB88-vdW": -1.02, "RPBE": -1.13, "range": "0.35 eV, 36% of their mean size (0.24 eV without RPBE)", "signs": "agree"}, "in_rev-vdW-DF2": {"bonded": "Rh to 4 Al", "bonded_on_the_clean_face": "Rh to 2 Al and 2 Rh", "bonds_to_the_slab_Å": {"Rh1–Al(l)": [2.44, 2.44, 2.48, 2.48]}, "own_bonds_Å": {"Rh1–C2": 2.27, "Rh1–C5": 2.29, "C2–C5": 1.39, "Rh1–C8": 2.27, "Rh1–C11": 2.29, "C8–C11": 1.39}, "bader_charge_e": -2.2, "bader_charges_e": {"Rh1": -1.97, "C2": -0.1, "C5": -0.11, "C8": -0.1, "C11": -0.11}, "work_function_eV": {"the_layer_alone": 4.58, "with_it": 4.17}, "wavenumbers_cm-1": "59 61 68 86 129 139 142 183 209 269 285 395 405 611 630 802 803 885 896 906 915 921 925 1188 1190 1225 1230 1416 1420 1497 1504 3029 3030 3034 3037 3098 3100 3120 3123", "structure_Å": "Rh1 0.00 0.00 3.95; C2 1.37 0.87 5.53; H3 2.37 1.02 5.12; H4 1.31 0.20 6.39; C5 0.37 1.81 5.30; H6 -0.49 1.89 5.97; H7 0.57 2.70 4.70; C8 -1.39 -0.86 5.52; H9 -2.38 -1.01 5.10; H10 -1.34 -0.18 6.38; C11 -0.39 -1.80 5.31; H12 -0.58 -2.69 4.72; H13 0.46 -1.87 5.99; Al(l) 0.87 1.20 2.01; Al(l) 1.86 -1.31 2.96; Al(l) -0.86 -1.21 2.01; Al(l) -1.85 1.31 2.95"}, "run_times": ["a search for a fragment's layers with the learned potential PET-MAD (84 atoms): 952 s on 16 vCPUs (AMD EPYC).", "anneals by molecular dynamics, and relaxations with a learned potential, and not DFT (76 atoms): 121 s on one shared H100.", "relaxations with a learned potential, and not DFT, 2 runs (76 to 89 atoms): 1 to 47 s each on one shared H100.", "rev-vdW-DF2 relaxation of a slab in our DFT code, 10 runs (76 to 89 atoms): 30 to 323 s each on 16 vCPUs (AMD EPYC, Intel Xeon).", "rev-vdW-DF2 single point on a slab in our DFT code, with a search for lower electronic states, 4 runs (76 to 89 atoms): 47 to 539 s each on 16 vCPUs (AMD EPYC, Intel Xeon).", "a search for a fragment's poses with the learned potential PET-MAD (89 atoms): 886 s on 16 vCPUs (AMD EPYC).", "r²SCAN+rVV10 single point on a slab in our DFT code, with a search for lower electronic states, 2 runs (76 to 89 atoms): 81 to 299 s each on 16 vCPUs (AMD EPYC, Intel Xeon).", "optB88-vdW single point on a slab in our DFT code, with a search for lower electronic states, 2 runs (76 to 89 atoms): 60 to 96 s each on 16 vCPUs (AMD EPYC, Intel Xeon).", "RPBE single point on a slab in our DFT code, with a search for lower electronic states, 2 runs (76 to 89 atoms): 22 to 59 s each on 16 vCPUs (AMD EPYC, Intel Xeon).", "rev-vdW-DF2 force constants of an adsorbate by finite differences in our DFT code, 3 runs (89 atoms): 218 to 401 s each on 16 vCPUs (AMD EPYC, Intel Xeon)."]}